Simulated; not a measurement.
{"series": "A molecule breaks one of a surface atom's bonds (the etchant: H₂O; the surface: Si(111), with one H on each top Si atom; the site: 1; the bond: to *Si (a back bond); the atom's end groups: (OH); the atom's bonds to the solid: 3)", "what_changes": "the proton's relay", "about": "These values are gathered from the members' own records, and the series may have further members that aren't given here. A pair of members is compared in the methods that have both. The methods disagree on it if two put it in opposite orders, each by more than any stated margin, and it's otherwise too close to tell if one is within that margin. Signs are counted likewise. A percentage is null where the mean size is within the margin. Agreement between methods doesn't show that they're right.", "quantities": [{"quantity": "the barrier from the lowest earlier minimum on the surface to the saddle, in eV", "methods_and_checks": ["Plane-wave PAW DFT on slabs in VASP 6.6.1, with no zero-point terms. A learned potential proposed the structures, r²SCAN+rVV10 converged them, and any other method is a single point on those. Where 17 saddles from the same search were set against experiments, mostly for small molecules on silicon and metals, r²SCAN+rVV10's energy from the gas was off by 0.38 eV on average (70% of their mean size), and too low in 16. Against seven measured activation energies of eliminations from silanes, halodisilanes and germanes in the gas, r²SCAN+rVV10 with zero-point terms was off by 0.18 eV on average (8%), and missed our mark on the changes between like reactions (0.28 eV off, or about 100% of their mean size). On those molecules ωB97M-V (7%) and CCSD(T) (5%) met our marks. The highest step of one atom's removal didn't predict the measured activation energies of eight whole etches of Si and SiO₂, and missed our mark. Three of those, all by halogens or their atoms, had a stage for which no path to a stable product was found, and the other five were off by 0.8 eV on average (about 80%). These checks, and any counts of repeated searches, are from calculations in our DFT code, another code. The quickest 26 of 28 steps that were searched afresh in both codes had the same sort of outcome, though in one a search found only a part of the path. Their r²SCAN+rVV10 barriers and other energies differed by a mean 0.018 eV (under 2%), and by at most 0.05 eV but for two reaction energies (0.13 and 0.28 eV), whose searches probably found different products. The other 2 weren't compared. RPBE has no dispersion term, so can put a state that dispersion binds, as it does a large adsorbed molecule, far too high. The methods' agreement is therefore also counted without it. A value “on a cluster” is a hybrid's on the slab, corrected to the named method on a cluster that is cut from it, and so isn't independent of that hybrid's."], "members": [{"member": "H₂O", "r²SCAN+rVV10": 2.42, "CCSD(T) on a cluster": 2.82, "HSE06-D3(BJ)": 2.62, "rev-vdW-DF2": 2.36, "RPBE": 2.95, "ωB97M-V on a cluster": 2.66}, {"member": "NH₃", "note": "Only a part of the step has a saddle."}, {"member": "none", "r²SCAN+rVV10": 1.95, "CCSD(T) on a cluster": 2.18, "HSE06-D3(BJ)": 2.07, "rev-vdW-DF2": 1.94, "RPBE": 2.21, "ωB97M-V on a cluster": 2.05}], "agreement": {"margin": 0.03, "all methods but CCSD(T) on a cluster and RPBE and ωB97M-V on a cluster": {"on_each_member's_sign": {"agree": 2, "disagree": 0}, "on_each_pair's_order": {"agree": 1, "disagree": 0}}, "all methods": {"on_each_member's_sign": {"agree": 2, "disagree": 0}, "on_each_pair's_order": {"agree": 1, "disagree": 0}}, "HSE06-D3(BJ) against r²SCAN+rVV10": {"on_each_member's_sign": {"agree": 2, "disagree": 0}, "on_each_pair's_order": {"agree": 1, "disagree": 0}, "mean_difference": 0.16, "mean_absolute_difference_as_percent_of_the_mean_size": 7.3, "mean_absolute_difference_in_changes_between_members_as_percent_of_their_mean_size": 17.0}, "rev-vdW-DF2 against r²SCAN+rVV10": {"on_each_member's_sign": {"agree": 2, "disagree": 0}, "on_each_pair's_order": {"agree": 1, "disagree": 0}, "mean_difference": -0.035, "mean_absolute_difference_as_percent_of_the_mean_size": 1.6, "mean_absolute_difference_in_changes_between_members_as_percent_of_their_mean_size": 10.6}, "CCSD(T) on a cluster against r²SCAN+rVV10": {"on_each_member's_sign": {"agree": 2, "disagree": 0}, "on_each_pair's_order": {"agree": 1, "disagree": 0}, "mean_difference": 0.315, "mean_absolute_difference_as_percent_of_the_mean_size": 14.4, "mean_absolute_difference_in_changes_between_members_as_percent_of_their_mean_size": 36.2}, "RPBE against r²SCAN+rVV10": {"on_each_member's_sign": {"agree": 2, "disagree": 0}, "on_each_pair's_order": {"agree": 1, "disagree": 0}, "mean_difference": 0.395, "mean_absolute_difference_as_percent_of_the_mean_size": 18.1, "mean_absolute_difference_in_changes_between_members_as_percent_of_their_mean_size": 57.4}, "ωB97M-V on a cluster against r²SCAN+rVV10": {"on_each_member's_sign": {"agree": 2, "disagree": 0}, "on_each_pair's_order": {"agree": 1, "disagree": 0}, "mean_difference": 0.17, "mean_absolute_difference_as_percent_of_the_mean_size": 7.8, "mean_absolute_difference_in_changes_between_members_as_percent_of_their_mean_size": 29.8}}}, {"quantity": "the largest rise on the whole way from the reactants to the products, any desorption included, in eV", "methods_and_checks": ["Plane-wave PAW DFT on slabs in VASP 6.6.1, with no zero-point terms. A learned potential proposed the structures, r²SCAN+rVV10 converged them, and any other method is a single point on those. Where 17 saddles from the same search were set against experiments, mostly for small molecules on silicon and metals, r²SCAN+rVV10's energy from the gas was off by 0.38 eV on average (70% of their mean size), and too low in 16. Against seven measured activation energies of eliminations from silanes, halodisilanes and germanes in the gas, r²SCAN+rVV10 with zero-point terms was off by 0.18 eV on average (8%), and missed our mark on the changes between like reactions (0.28 eV off, or about 100% of their mean size). On those molecules ωB97M-V (7%) and CCSD(T) (5%) met our marks. The highest step of one atom's removal didn't predict the measured activation energies of eight whole etches of Si and SiO₂, and missed our mark. Three of those, all by halogens or their atoms, had a stage for which no path to a stable product was found, and the other five were off by 0.8 eV on average (about 80%). These checks, and any counts of repeated searches, are from calculations in our DFT code, another code. The quickest 26 of 28 steps that were searched afresh in both codes had the same sort of outcome, though in one a search found only a part of the path. Their r²SCAN+rVV10 barriers and other energies differed by a mean 0.018 eV (under 2%), and by at most 0.05 eV but for two reaction energies (0.13 and 0.28 eV), whose searches probably found different products. The other 2 weren't compared. RPBE has no dispersion term, so can put a state that dispersion binds, as it does a large adsorbed molecule, far too high. The methods' agreement is therefore also counted without it. A value “on a cluster” is a hybrid's on the slab, corrected to the named method on a cluster that is cut from it, and so isn't independent of that hybrid's."], "members": [{"member": "H₂O", "r²SCAN+rVV10": 2.42, "CCSD(T) on a cluster": 2.82, "HSE06-D3(BJ)": 2.62, "rev-vdW-DF2": 2.36, "RPBE": 2.95, "ωB97M-V on a cluster": 2.66}, {"member": "NH₃", "note": "Only a part of the step has a saddle."}, {"member": "none", "r²SCAN+rVV10": 1.95, "CCSD(T) on a cluster": 2.18, "HSE06-D3(BJ)": 2.07, "rev-vdW-DF2": 1.94, "RPBE": 2.21, "ωB97M-V on a cluster": 2.05}], "agreement": {"margin": 0.03, "all methods but CCSD(T) on a cluster and RPBE and ωB97M-V on a cluster": {"on_each_member's_sign": {"agree": 2, "disagree": 0}, "on_each_pair's_order": {"agree": 1, "disagree": 0}}, "all methods": {"on_each_member's_sign": {"agree": 2, "disagree": 0}, "on_each_pair's_order": {"agree": 1, "disagree": 0}}, "HSE06-D3(BJ) against r²SCAN+rVV10": {"on_each_member's_sign": {"agree": 2, "disagree": 0}, "on_each_pair's_order": {"agree": 1, "disagree": 0}, "mean_difference": 0.16, "mean_absolute_difference_as_percent_of_the_mean_size": 7.3, "mean_absolute_difference_in_changes_between_members_as_percent_of_their_mean_size": 17.0}, "rev-vdW-DF2 against r²SCAN+rVV10": {"on_each_member's_sign": {"agree": 2, "disagree": 0}, "on_each_pair's_order": {"agree": 1, "disagree": 0}, "mean_difference": -0.035, "mean_absolute_difference_as_percent_of_the_mean_size": 1.6, "mean_absolute_difference_in_changes_between_members_as_percent_of_their_mean_size": 10.6}, "CCSD(T) on a cluster against r²SCAN+rVV10": {"on_each_member's_sign": {"agree": 2, "disagree": 0}, "on_each_pair's_order": {"agree": 1, "disagree": 0}, "mean_difference": 0.315, "mean_absolute_difference_as_percent_of_the_mean_size": 14.4, "mean_absolute_difference_in_changes_between_members_as_percent_of_their_mean_size": 36.2}, "RPBE against r²SCAN+rVV10": {"on_each_member's_sign": {"agree": 2, "disagree": 0}, "on_each_pair's_order": {"agree": 1, "disagree": 0}, "mean_difference": 0.395, "mean_absolute_difference_as_percent_of_the_mean_size": 18.1, "mean_absolute_difference_in_changes_between_members_as_percent_of_their_mean_size": 57.4}, "ωB97M-V on a cluster against r²SCAN+rVV10": {"on_each_member's_sign": {"agree": 2, "disagree": 0}, "on_each_pair's_order": {"agree": 1, "disagree": 0}, "mean_difference": 0.17, "mean_absolute_difference_as_percent_of_the_mean_size": 7.8, "mean_absolute_difference_in_changes_between_members_as_percent_of_their_mean_size": 29.8}}}, {"quantity": "the saddle's energy from the gas, in eV", "methods_and_checks": ["Plane-wave PAW DFT on slabs in VASP 6.6.1, with no zero-point terms. A learned potential proposed the structures, r²SCAN+rVV10 converged them, and any other method is a single point on those. Where 17 saddles from the same search were set against experiments, mostly for small molecules on silicon and metals, r²SCAN+rVV10's energy from the gas was off by 0.38 eV on average (70% of their mean size), and too low in 16. Against seven measured activation energies of eliminations from silanes, halodisilanes and germanes in the gas, r²SCAN+rVV10 with zero-point terms was off by 0.18 eV on average (8%), and missed our mark on the changes between like reactions (0.28 eV off, or about 100% of their mean size). On those molecules ωB97M-V (7%) and CCSD(T) (5%) met our marks. The highest step of one atom's removal didn't predict the measured activation energies of eight whole etches of Si and SiO₂, and missed our mark. Three of those, all by halogens or their atoms, had a stage for which no path to a stable product was found, and the other five were off by 0.8 eV on average (about 80%). These checks, and any counts of repeated searches, are from calculations in our DFT code, another code. The quickest 26 of 28 steps that were searched afresh in both codes had the same sort of outcome, though in one a search found only a part of the path. Their r²SCAN+rVV10 barriers and other energies differed by a mean 0.018 eV (under 2%), and by at most 0.05 eV but for two reaction energies (0.13 and 0.28 eV), whose searches probably found different products. The other 2 weren't compared. RPBE has no dispersion term, so can put a state that dispersion binds, as it does a large adsorbed molecule, far too high. The methods' agreement is therefore also counted without it. A value “on a cluster” is a hybrid's on the slab, corrected to the named method on a cluster that is cut from it, and so isn't independent of that hybrid's."], "members": [{"member": "H₂O", "r²SCAN+rVV10": 1.49, "CCSD(T) on a cluster": 2.06, "HSE06-D3(BJ)": 1.76, "rev-vdW-DF2": 1.5, "RPBE": 2.59, "ωB97M-V on a cluster": 1.86}, {"member": "NH₃", "note": "Only a part of the step has a saddle."}, {"member": "none", "r²SCAN+rVV10": 1.49, "CCSD(T) on a cluster": 1.79, "HSE06-D3(BJ)": 1.62, "rev-vdW-DF2": 1.5, "RPBE": 2.04, "ωB97M-V on a cluster": 1.64}], "agreement": {"margin": 0.03, "all methods but CCSD(T) on a cluster and RPBE and ωB97M-V on a cluster": {"on_each_member's_sign": {"agree": 2, "disagree": 0}, "on_each_pair's_order": {"agree": 0, "disagree": 0, "too_close_to_tell": 1}}, "all methods": {"on_each_member's_sign": {"agree": 2, "disagree": 0}, "on_each_pair's_order": {"agree": 0, "disagree": 0, "too_close_to_tell": 1}}, "HSE06-D3(BJ) against r²SCAN+rVV10": {"on_each_member's_sign": {"agree": 2, "disagree": 0}, "on_each_pair's_order": {"agree": 0, "disagree": 0, "too_close_to_tell": 1}, "mean_difference": 0.2, "mean_absolute_difference_as_percent_of_the_mean_size": 13.4, "mean_absolute_difference_in_changes_between_members_as_percent_of_their_mean_size": null}, "rev-vdW-DF2 against r²SCAN+rVV10": {"on_each_member's_sign": {"agree": 2, "disagree": 0}, "on_each_pair's_order": {"agree": 0, "disagree": 0, "too_close_to_tell": 1}, "mean_difference": 0.01, "mean_absolute_difference_as_percent_of_the_mean_size": 0.7, "mean_absolute_difference_in_changes_between_members_as_percent_of_their_mean_size": null}, "CCSD(T) on a cluster against r²SCAN+rVV10": {"on_each_member's_sign": {"agree": 2, "disagree": 0}, "on_each_pair's_order": {"agree": 0, "disagree": 0, "too_close_to_tell": 1}, "mean_difference": 0.435, "mean_absolute_difference_as_percent_of_the_mean_size": 29.2, "mean_absolute_difference_in_changes_between_members_as_percent_of_their_mean_size": null}, "RPBE against r²SCAN+rVV10": {"on_each_member's_sign": {"agree": 2, "disagree": 0}, "on_each_pair's_order": {"agree": 0, "disagree": 0, "too_close_to_tell": 1}, "mean_difference": 0.825, "mean_absolute_difference_as_percent_of_the_mean_size": 55.4, "mean_absolute_difference_in_changes_between_members_as_percent_of_their_mean_size": null}, "ωB97M-V on a cluster against r²SCAN+rVV10": {"on_each_member's_sign": {"agree": 2, "disagree": 0}, "on_each_pair's_order": {"agree": 0, "disagree": 0, "too_close_to_tell": 1}, "mean_difference": 0.26, "mean_absolute_difference_as_percent_of_the_mean_size": 17.4, "mean_absolute_difference_in_changes_between_members_as_percent_of_their_mean_size": null}}}, {"quantity": "the adsorption energy, in eV", "methods_and_checks": ["Plane-wave PAW DFT on slabs in VASP 6.6.1, with no zero-point terms. A learned potential proposed the structures, r²SCAN+rVV10 converged them, and any other method is a single point on those. Where 17 saddles from the same search were set against experiments, mostly for small molecules on silicon and metals, r²SCAN+rVV10's energy from the gas was off by 0.38 eV on average (70% of their mean size), and too low in 16. Against seven measured activation energies of eliminations from silanes, halodisilanes and germanes in the gas, r²SCAN+rVV10 with zero-point terms was off by 0.18 eV on average (8%), and missed our mark on the changes between like reactions (0.28 eV off, or about 100% of their mean size). On those molecules ωB97M-V (7%) and CCSD(T) (5%) met our marks. The highest step of one atom's removal didn't predict the measured activation energies of eight whole etches of Si and SiO₂, and missed our mark. Three of those, all by halogens or their atoms, had a stage for which no path to a stable product was found, and the other five were off by 0.8 eV on average (about 80%). These checks, and any counts of repeated searches, are from calculations in our DFT code, another code. The quickest 26 of 28 steps that were searched afresh in both codes had the same sort of outcome, though in one a search found only a part of the path. Their r²SCAN+rVV10 barriers and other energies differed by a mean 0.018 eV (under 2%), and by at most 0.05 eV but for two reaction energies (0.13 and 0.28 eV), whose searches probably found different products. The other 2 weren't compared. RPBE has no dispersion term, so can put a state that dispersion binds, as it does a large adsorbed molecule, far too high. The methods' agreement is therefore also counted without it. A value “on a cluster” is a hybrid's on the slab, corrected to the named method on a cluster that is cut from it, and so isn't independent of that hybrid's."], "members": [{"member": "H₂O", "r²SCAN+rVV10": -0.92, "CCSD(T) on a cluster": -0.77, "HSE06-D3(BJ)": -0.86, "rev-vdW-DF2": -0.86, "RPBE": -0.36, "ωB97M-V on a cluster": -0.81}, {"member": "NH₃", "note": "Its own record lists a doubt.", "r²SCAN+rVV10": -1.0, "CCSD(T) on a cluster": -0.87, "HSE06-D3(BJ)": -0.97, "rev-vdW-DF2": -0.97, "RPBE": -0.48, "ωB97M-V on a cluster": -0.89}, {"member": "none", "r²SCAN+rVV10": -0.46, "CCSD(T) on a cluster": -0.39, "HSE06-D3(BJ)": -0.44, "rev-vdW-DF2": -0.44, "RPBE": -0.16, "ωB97M-V on a cluster": -0.4}], "agreement": {"margin": 0.03, "all methods but CCSD(T) on a cluster and RPBE and ωB97M-V on a cluster": {"on_each_member's_sign": {"agree": 3, "disagree": 0}, "on_each_pair's_order": {"agree": 3, "disagree": 0}}, "all methods": {"on_each_member's_sign": {"agree": 3, "disagree": 0}, "on_each_pair's_order": {"agree": 3, "disagree": 0}}, "HSE06-D3(BJ) against r²SCAN+rVV10": {"on_each_member's_sign": {"agree": 3, "disagree": 0}, "on_each_pair's_order": {"agree": 3, "disagree": 0}, "mean_difference": 0.0367, "mean_absolute_difference_as_percent_of_the_mean_size": 4.6, "mean_absolute_difference_in_changes_between_members_as_percent_of_their_mean_size": 7.4}, "rev-vdW-DF2 against r²SCAN+rVV10": {"on_each_member's_sign": {"agree": 3, "disagree": 0}, "on_each_pair's_order": {"agree": 3, "disagree": 0}, "mean_difference": 0.0367, "mean_absolute_difference_as_percent_of_the_mean_size": 4.6, "mean_absolute_difference_in_changes_between_members_as_percent_of_their_mean_size": 7.4}, "CCSD(T) on a cluster against r²SCAN+rVV10": {"on_each_member's_sign": {"agree": 3, "disagree": 0}, "on_each_pair's_order": {"agree": 3, "disagree": 0}, "mean_difference": 0.117, "mean_absolute_difference_as_percent_of_the_mean_size": 14.7, "mean_absolute_difference_in_changes_between_members_as_percent_of_their_mean_size": 14.8}, "RPBE against r²SCAN+rVV10": {"on_each_member's_sign": {"agree": 3, "disagree": 0}, "on_each_pair's_order": {"agree": 3, "disagree": 0}, "mean_difference": 0.46, "mean_absolute_difference_as_percent_of_the_mean_size": 58.0, "mean_absolute_difference_in_changes_between_members_as_percent_of_their_mean_size": 48.1}, "ωB97M-V on a cluster against r²SCAN+rVV10": {"on_each_member's_sign": {"agree": 3, "disagree": 0}, "on_each_pair's_order": {"agree": 3, "disagree": 0}, "mean_difference": 0.0933, "mean_absolute_difference_as_percent_of_the_mean_size": 11.8, "mean_absolute_difference_in_changes_between_members_as_percent_of_their_mean_size": 9.3}}}, {"quantity": "the reaction energy, in eV", "methods_and_checks": ["Plane-wave PAW DFT on slabs in VASP 6.6.1, with no zero-point terms. A learned potential proposed the structures, r²SCAN+rVV10 converged them, and any other method is a single point on those. Where 17 saddles from the same search were set against experiments, mostly for small molecules on silicon and metals, r²SCAN+rVV10's energy from the gas was off by 0.38 eV on average (70% of their mean size), and too low in 16. Against seven measured activation energies of eliminations from silanes, halodisilanes and germanes in the gas, r²SCAN+rVV10 with zero-point terms was off by 0.18 eV on average (8%), and missed our mark on the changes between like reactions (0.28 eV off, or about 100% of their mean size). On those molecules ωB97M-V (7%) and CCSD(T) (5%) met our marks. The highest step of one atom's removal didn't predict the measured activation energies of eight whole etches of Si and SiO₂, and missed our mark. Three of those, all by halogens or their atoms, had a stage for which no path to a stable product was found, and the other five were off by 0.8 eV on average (about 80%). These checks, and any counts of repeated searches, are from calculations in our DFT code, another code. The quickest 26 of 28 steps that were searched afresh in both codes had the same sort of outcome, though in one a search found only a part of the path. Their r²SCAN+rVV10 barriers and other energies differed by a mean 0.018 eV (under 2%), and by at most 0.05 eV but for two reaction energies (0.13 and 0.28 eV), whose searches probably found different products. The other 2 weren't compared. RPBE has no dispersion term, so can put a state that dispersion binds, as it does a large adsorbed molecule, far too high. The methods' agreement is therefore also counted without it. A value “on a cluster” is a hybrid's on the slab, corrected to the named method on a cluster that is cut from it, and so isn't independent of that hybrid's. A relay comes back unchanged, so it can't change this energy. Any differences here only show which forms of the surface and the product each case's search found."], "members": [{"member": "H₂O", "note": "It's to the lowest product found, which is at another bond or site than the path. The path's own is -0.11 eV in r²SCAN+rVV10.", "r²SCAN+rVV10": -0.19, "HSE06-D3(BJ)": -0.03, "rev-vdW-DF2": -0.1, "RPBE": 0.46}, {"member": "NH₃", "note": "Its own record lists a doubt.", "r²SCAN+rVV10": -0.19, "CCSD(T) on a cluster": -0.13, "HSE06-D3(BJ)": -0.03, "rev-vdW-DF2": -0.1, "RPBE": 0.46, "ωB97M-V on a cluster": -0.23}, {"member": "none", "r²SCAN+rVV10": -0.19, "CCSD(T) on a cluster": -0.12, "HSE06-D3(BJ)": -0.03, "rev-vdW-DF2": -0.1, "RPBE": 0.46, "ωB97M-V on a cluster": -0.23}], "agreement": {"margin": 0.03, "all methods but RPBE and CCSD(T) on a cluster and ωB97M-V on a cluster": {"on_each_member's_sign": {"agree": 0, "disagree": 0, "too_close_to_tell": 3}, "on_each_pair's_order": {"agree": 0, "disagree": 0, "too_close_to_tell": 3}}, "all methods": {"on_each_member's_sign": {"agree": 0, "disagree": 3}, "on_each_pair's_order": {"agree": 0, "disagree": 0, "too_close_to_tell": 3}}, "HSE06-D3(BJ) against r²SCAN+rVV10": {"on_each_member's_sign": {"agree": 0, "disagree": 0, "too_close_to_tell": 3}, "on_each_pair's_order": {"agree": 0, "disagree": 0, "too_close_to_tell": 3}, "mean_difference": 0.16, "mean_absolute_difference_as_percent_of_the_mean_size": 84.2, "mean_absolute_difference_in_changes_between_members_as_percent_of_their_mean_size": null}, "rev-vdW-DF2 against r²SCAN+rVV10": {"on_each_member's_sign": {"agree": 3, "disagree": 0}, "on_each_pair's_order": {"agree": 0, "disagree": 0, "too_close_to_tell": 3}, "mean_difference": 0.09, "mean_absolute_difference_as_percent_of_the_mean_size": 47.4, "mean_absolute_difference_in_changes_between_members_as_percent_of_their_mean_size": null}, "RPBE against r²SCAN+rVV10": {"on_each_member's_sign": {"agree": 0, "disagree": 3}, "on_each_pair's_order": {"agree": 0, "disagree": 0, "too_close_to_tell": 3}, "mean_difference": 0.65, "mean_absolute_difference_as_percent_of_the_mean_size": 342.1, "mean_absolute_difference_in_changes_between_members_as_percent_of_their_mean_size": null}, "CCSD(T) on a cluster against r²SCAN+rVV10": {"on_each_member's_sign": {"agree": 2, "disagree": 0}, "on_each_pair's_order": {"agree": 0, "disagree": 0, "too_close_to_tell": 1}, "mean_difference": 0.065, "mean_absolute_difference_as_percent_of_the_mean_size": 34.2, "mean_absolute_difference_in_changes_between_members_as_percent_of_their_mean_size": null}, "ωB97M-V on a cluster against r²SCAN+rVV10": {"on_each_member's_sign": {"agree": 2, "disagree": 0}, "on_each_pair's_order": {"agree": 0, "disagree": 0, "too_close_to_tell": 1}, "mean_difference": -0.04, "mean_absolute_difference_as_percent_of_the_mean_size": 21.1, "mean_absolute_difference_in_changes_between_members_as_percent_of_their_mean_size": null}}}]}